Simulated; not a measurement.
{"formula": "YScRuO6", "space_group": "P-31c", "property": "magnetic ground state among collinear orders", "method": {"name": "r²SCAN", "program": "dft", "known_error": "On oxides and halides that come out as metals without a U in our tests, it told rightly whether a magnet has a net moment or is an antiferromagnet in 25 of 44, and gave moments to 32 of 38 that have no magnetic order. Its competing phases and elements may have used any of our builds. Put on one zero, their energies agreed within 0.13 meV per atom in nine of ten, but about one magnetic run in fifty ended in another state."}, "notes": ["The moments are spins alone, and a site's is that within a sphere whose radius is about 0.4 of its atom's shortest bond. That holds only a third to three quarters of a 4d or 5d ion's spin.", "The polarisation is averaged over about 0.1 eV.", "Without a U, r²SCAN can turn an insulating oxide or halide with moments into a metal.", "r²SCAN can give a metal moments that are too large, or that the real one lacks, and can choose the wrong order."], "caution": "Some of these results are doubtful; see the notes after them.", "structure": {"cell": {"a": 5.228, "c": 9.568}, "sites": [["Y", "2b", 0, 0, 0], ["Sc", "2c", "1/3", "2/3", 0.25], ["Ru", "2d", "2/3", "1/3", 0.25], ["O", "12i", 0.0254, 0.3681, 0.6379]], "relaxed_in": "r²SCAN", "starting_structure": "a calculated one from the Alexandria database"}, "values": {"magnetic_order": "ferromagnetic", "kind_of_order_is_decided_in_this_method": true, "net_moment_μB_per_formula_unit": 2.0, "magnetisation_T": 0.21, "site_moments_μB": {"Ru": 1.13, "O": 0.06}, "spin_polarisation_at_fermi_level_percent": 100, "whole_band_gap_of_the_insulating_spin_eV": 1.44, "list_of_orders": [{"order": "parallel spins", "energy_meV_per_magnetic_atom": 0}, {"order": "spins opposed in none of the Ru–Ru pairs at 5.23 Å and half at 5.66 Å", "energy_meV_per_magnetic_atom": 19.3}, {"order": "spins opposed in 2/3 of the Ru–Ru pairs at 5.23 Å and 1/3 at 5.66 Å", "energy_meV_per_magnetic_atom": 32}, {"order": "spins opposed in none of the Ru–Ru pairs at 5.23 Å and all at 5.66 Å", "energy_meV_per_magnetic_atom": 37}]}, "ground_state": {"method": "r²SCAN", "program": "dft", "energy_above_hull_meV_per_atom": 84}, "notes_on_the_results": {"notes": ["By their coarse meshes of k-points, the list's energies can be several meV off.", "This is the lowest state found from nine collinear starts. The list's distances and energies, per Ru, are from rougher runs with fewer k-points, on the structure relaxed from parallel spins. With the full k-points, and relaxed only where that promised a gain, the best other state lies 18.9 meV per Ru higher. The list leaves out further states, from +41 up.", "The Ru ions lie on a symmetry axis and, by a rough count from the net moment, may have their d level partly filled. Uniform strains that split it led to no clearly lower state, but no run started from a Jahn–Teller distortion that alternates from ion to ion. So r²SCAN could have missed a gap that needs such a distortion, or an order of the orbitals or charges.", "It is a half-metal, with its gap in the minority spin.", "The ground state leaves out spin–orbit coupling, which is strong on Ru, and can change or remove the moments, and with them the order and any gap."]}}